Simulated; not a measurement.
{"formula": "YNi2Sb2", "space_group": "P4/nmm", "property": "electric field gradients and quadrupole couplings", "method": {"name": "r²SCAN", "program": "our DFT code", "known_error": "In our tests on 74 crystals, 83 quadrupole couplings of various elements lay typically 10% from the measured ones, and within 25% four times in five, though small ones can be far off."}, "notes": ["The gradients are for atoms at rest. Vzz is the tensor's principal value of largest size. A coupling is the size of eQVzz/h, for the isotope's tabulated quadrupole moment Q (Stone, IAEA, INDC(NDS)-0833, 2021). A site's number counts its element's sites in the structure's order.", "Spin–orbit coupling is left out, which can move the gradients at and beside Sb. In our tests it moved some heavy elements' by next to nothing, and Bi's in Bi₂Se₃ by over half."], "caution": "Some of these results are doubtful; see the notes after them.", "structure": {"origin_choice": 2, "cell": {"a": 4.396, "c": 9.929}, "sites": [["Y", "2c", 0.25, 0.25, 0.2346], ["Ni", "2a", 0.75, 0.25, 0], ["Ni", "2c", 0.25, 0.25, 0.6261], ["Sb", "2b", 0.75, 0.25, 0.5], ["Sb", "2c", 0.25, 0.25, 0.8733]], "relaxed_in": "r²SCAN", "starting_structure": "a calculated one from the Open Quantum Materials Database"}, "values": {"sites": {"Y": {"Vzz_1e21_V_per_m2": 0.98, "asymmetry": 0.0}, "Ni1": {"Vzz_1e21_V_per_m2": -0.67, "asymmetry": 0.0, "isotope": "61Ni", "quadrupole_coupling_size_MHz": 2.62, "highest_NQR_line_MHz": 1.31}, "Ni2": {"Vzz_1e21_V_per_m2": -0.8, "asymmetry": 0.0, "isotope": "61Ni", "quadrupole_coupling_size_MHz": 3.14, "highest_NQR_line_MHz": 1.57}, "Sb1": {"Vzz_1e21_V_per_m2": -16.8, "asymmetry": 0.0, "Vzz_axis": "along c", "isotope": "121Sb", "quadrupole_coupling_size_MHz": 220, "highest_NQR_line_MHz": 66.0}, "Sb2": {"Vzz_1e21_V_per_m2": -2.09, "asymmetry": 0.0, "Vzz_axis": "along c (towards a neighbouring Ni)", "isotope": "121Sb", "quadrupole_coupling_size_MHz": 27.4, "highest_NQR_line_MHz": 8.22}}}, "ground_state": {"method": "r²SCAN", "program": "our DFT code", "energy_above_hull_meV_per_atom": 93, "magnetic_order": "none"}, "notes_on_the_results": {"notes": ["By Löwdin's projections, Sb1's p orbital along the axis of Vzz holds 1.34 electrons, and the two across it 1.11 each on average; Sb2's p orbital along the axis of Vzz holds 1.27 electrons, and the two across it 1.29 each on average. These counts move charge from anions to cations, so they compare only between sites with like neighbours, and to about 0.03 electron. In our tests such counts followed large changes of a gradient, but not always those of about 10%.", "The gradient at Ni1 and Ni2 is less sure than the known error says. In our repeats of gradients over 0.3 × 10²¹ V/m² that passed our other checks, our DFT code's and VASP's sizes differed by over a quarter at 17 of 48 sites of Ni and 12 of 44 of Ir, against 4% of all others.", "At Y, Ni1 and Ni2, a coarser mesh of k-points may change the gradient by up to a quarter, or by 0.04 × 10²¹ V/m² where it is small.", "The remaining notes are on the crystal's structure and ground state.", "Learned potentials relaxed some other structures of this formula and put them higher, and DFT didn't calculate them, so one may still be lower."]}, "run_times": {"this_property": ["Our DFT code, r²SCAN single point with electric field gradients (10 atoms, 2,028 k-points): 29 s on 16 vCPUs (Intel Xeon).", "Our DFT code, r²SCAN single point with electric field gradients (10 atoms, 968 k-points): 35 s on 4 vCPUs (AMD EPYC).", "Our DFT code, r²SCAN single point (10 atoms, 486 k-points): 34 s on 4 vCPUs (AMD EPYC).", "Together these used 12 vCPU-minutes."]}}